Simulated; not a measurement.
{"formula": "Ba2NbOS3", "space_group": "Immm", "property": "relaxed structure and formation energy", "method": {"name": "r²SCAN", "program": "dft", "known_error": "On compounds other than oxides and halides in our tests, it missed measured formation enthalpies by 0.06 eV per atom and volumes by 1.6% on average. Its competing phases and elements may have used any of our builds. Put on one zero, their energies agreed within 0.13 meV per atom in nine of ten, but about one magnetic run in fifty ended in another state."}, "notes": ["A learned potential took the relaxation's first steps, and DFT finished it. No distortion of lower symmetry was looked for, except any that an order of spins or orbitals brings, so the crystal may be unstable against one.", "The hull is built from a list of measured and predicted phases of these elements, in the same method. Most of those were relaxed by a learned potential and then loosely by DFT, which in a few left the potential's cell as it was.", "In our tests the cohesive energies of 22 transition metals missed by 0.4 eV per atom on average, and a compound carries its elements' errors in proportion.", "The states at the Fermi level are averaged over about 0.1 eV.", "A label such as S1 counts that element's sites, in the structure's order.", "The formation energy is relative to bcc Ba, bcc Nb, O₂ molecules and orthorhombic S₈.", "Our list of phases has no other structure of this formula, so none was compared."], "caution": "Some of these results are doubtful; see the notes after them.", "structure": {"cell": {"a": 4.045, "b": 4.954, "c": 16.284}, "sites": [["Ba", "4i", 0, 0, 0.3537], ["Nb", "2a", 0, 0, 0], ["O", "2b", 0, 0.5, 0.5], ["S", "2d", 0.5, 0, 0.5], ["S", "4i", 0, 0, 0.1588]], "relaxed_in": "r²SCAN", "before_relaxation": {"source": "a calculated one from the Alexandria database", "space_group": "Immm", "cell": {"a": 4.11, "b": 4.938, "c": 16.351}, "sites": [["Ba", "4i", 0, 0, 0.3545], ["Nb", "2a", 0, 0, 0], ["O", "2b", 0, 0.5, 0.5], ["S", "2d", 0.5, 0, 0.5], ["S", "4i", 0, 0, 0.159]]}}, "values": {"formation_energy_eV_per_atom": -2.249, "energy_above_hull_meV_per_atom": 56, "cohesive_energy_eV_per_atom": 5.42, "band_gap_eV": 0.0, "states_at_fermi_level_per_eV_per_atom": 0.2, "unenhanced_sommerfeld_coefficient_mJ_per_K2_per_mol_of_atoms": 0.48, "density_g_per_cm3": 4.88, "volume_Å3_per_atom": 23.31, "magnetic_order": "antiferromagnetic", "kind_of_order_is_decided_in_this_method": true, "net_moment_μB_per_formula_unit": 0.0, "dimensions_of_bonding": 3, "is_polar": false, "nearest_neighbours_Å": {"Nb–O": 2.02, "Nb–S": 2.48, "Ba–S": 3.12}, "neighbours": {"Ba": "7 S (2 at 3.12, 1 at 3.17 and 4 at 3.20 Å) and 2 O at 3.44 Å", "Nb": "2 O at 2.02 Å (180° apart) and 4 S (2 at 2.48 and 2 at 2.59 Å) [NbO₂S₄ octahedron]", "O": "2 Nb at 2.02 Å (180° apart) and 4 Ba at 3.44 Å", "S1": "2 Nb at 2.48 Å (180° apart) and 4 Ba at 3.12 Å", "S2": "1 Nb at 2.59 Å and 5 Ba (1 at 3.17 and 4 at 3.20 Å)"}, "shortest_distances_of_other_pairs_Å": {"Ba–Nb": 3.99}, "lowest_mixture_of_other_formulas": [{"formula": "BaS", "space_group": "Fm-3m", "share_of_atoms": 0.432, "formation_energy_eV_per_atom": -2.428, "structure_is_from": "the Materials Project"}, {"formula": "BaNb3S6", "space_group": "P6_3/mcm", "share_of_atoms": 0.286, "formation_energy_eV_per_atom": -1.613, "structure_is_by_analogy": true}, {"formula": "BaNb2O6", "space_group": "P2_1/c", "share_of_atoms": 0.2, "formation_energy_eV_per_atom": -3.121, "structure_is_from": "the Materials Project"}, {"formula": "Ba6Nb4O3S13", "space_group": "Pnma", "share_of_atoms": 0.083, "formation_energy_eV_per_atom": -2.09, "structure_is_from": "the Materials Project"}], "energy_above_that_mixture_meV_per_atom": 56}, "notes_on_the_results": {"notes": ["Through its 2 O and 7 S, Ba shares faces with 5 Ba and 4 Nb, edges with 4 Ba, and corners with 8 Ba and 1 Nb. Through its 2 O and 4 S, Nb shares faces with 8 Ba, and corners with 2 Ba and 4 Nb (Nb–O/S–Nb 180°).", "Only some starts reach its moments, and DFT often gives such a metal moments that the real one lacks, so this one's may not be real.", "It has no gap, as the valence and conduction bands overlap, by at least 0.62 eV."]}, "run_times": {"relaxation_and_ground_state": ["The learned potential PET-MAD, first guess at the structure, which DFT may not use (7 atoms): 17 s on 4 vCPUs (AMD EPYC).", "r²SCAN single point, 8 runs (7 atoms): from 8 s (240 k-points, light settings) to 23 s (576 k-points) on 4 vCPUs (AMD EPYC), summing to 1.7 min.", "r²SCAN single point, 6 runs (spin-polarised): from 8 s (14 atoms, 120 k-points, light settings) to 26 s (28 atoms, 60 k-points, light settings) on 16 vCPUs (AMD EPYC), summing to 85 s.", "r²SCAN relaxation, 9 runs: from 8 s (7 atoms, 243 k-points, spin-polarised, 5 steps) to 2.1 min (28 atoms, 64 k-points, spin-polarised, 5 steps) on 16 vCPUs (AMD EPYC), summing to 5.3 min.", "r²SCAN single point with band energies, 3 runs (14 atoms, 288 k-points, spin-polarised): from 18 s (bands at 15 k-points) to 40 s (bands at 225 k-points) on 16 vCPUs (AMD EPYC), summing to 79 s.", "Together these used 2.3 vCPU-hours."]}}